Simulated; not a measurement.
{"formula": "Tl2CdSiS4", "space_group": "I-42m", "property": "effective masses", "method": {"name": "r²SCAN+rVV10 without spin–orbit coupling or phonons, as the bare bands' conductivity masses, averaged over each edge's carriers at 300 K", "program": "The DFT code and BoltzTraP2 26.3.1", "known_error": "Without spin–orbit coupling, masses in compounds of Tl, Pb, Bi, Po or At can be far off, and in our tests on two lead chalcogenides were about four times the measured ones or more."}, "notes": ["A carrier's mass is the harmonic mean over directions.", "The distance to the next band is the least at one k-point, among the states within 0.1 eV of the edge.", "Spin–orbit coupling on its heavy atoms can change the masses markedly.", "Coordinates of k are in the reciprocal axes of the conventional cell.", "The remaining notes are on the crystal's structure and ground state.", "The gap in r²SCAN+rVV10 is typically 20 to 30% too narrow, by our tests.", "With spin–orbit coupling a gap in r²SCAN+rVV10 is usually too narrow, so it needn't be nearer the real one than the gap without."], "values": {"electron_mass_mₑ": 0.41, "electron_masses_by_direction_mₑ": {"in the ab plane": 0.82, "along c": 0.2}, "electron_density_of_states_mass_mₑ": 0.5, "effective_density_of_conduction_states_at_300_K_per_cm3": 8.9e+18, "conduction_bottom_at": "zone-boundary point k = (1, 0, 0)", "distance_to_the_next_conduction_band_eV": 2.02, "hole_mass_mₑ": 0.82, "hole_masses_by_direction_mₑ": {"in the ab plane": 0.6, "along c": 3.6}, "hole_density_of_states_mass_mₑ": 1.6, "effective_density_of_valence_states_at_300_K_per_cm3": 5e+19, "valence_top_at": "near k = (0, 0, 0.75)", "distance_to_the_next_valence_band_eV": 0.61}, "structure": {"cell": {"a": 7.723, "c": 6.455}, "sites": [["Tl", "4c", 0, 0.5, 0], ["Cd", "2a", 0, 0, 0], ["Si", "2b", 0, 0, 0.5], ["S", "8i", 0.1563, 0.1563, 0.2975]], "relaxed_in": "r²SCAN+rVV10", "starting_structure": "a calculated one, made by putting other elements into a structure from the Materials Project or the Crystallography Open Database and relaxing it with the learned potential PET-OMat"}, "ground_state": {"method": "r²SCAN+rVV10", "program": "dft", "energy_above_hull_meV_per_atom": 14, "magnetic_order": "none"}, "run_times": {"this_property": ["r²SCAN+rVV10 single point with band energies (8 atoms, 45 k-points, bands at 36 k-points): 7 s on 4 vCPUs (AMD EPYC).", "r²SCAN+rVV10 single point with band energies, 5 runs (8 atoms, 45 k-points): from 5 s (bands at 121 k-points) to 20 s (bands at 320 k-points) on 16 vCPUs, summing to 45 s.", "BoltzTraP2, band interpolation and Boltzmann transport (8 atoms, 2 bands, 548 irreducible k-points): 14 s on 4 vCPUs (AMD EPYC).", "Together these used 13 vCPU-minutes."]}}